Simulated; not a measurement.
{"step": "MoO2I2* + Al* → MoO2I* + AlI*", "face": "Mo(321)", "about": "Part of a network of reactions for the thermal atomic layer deposition of Mo on itself. The slab was cut from the crystal at rev-vdW-DF2's lattice (a = 3.149 Å), and is 8.2 Å thick, with its lowest 45% of atoms held. It has narrow (110) terraces, between close-packed steps. In rev-vdW-DF2's tests of this slab with Cl, CO and an adatom, a finer k-mesh than the energies' moved an energy of adsorption by up to 0.02 eV (0.9%), a wider cell (where the site was the same) by 0.010 eV (0.5%), and more held layers by 0.007 eV (0.4%), where the percentages are of those energies' mean size.", "method": "Plane-wave PAW DFT in our DFT code. rev-vdW-DF2 made the structures and vibrations, from starts that learned potentials proposed, and r²SCAN+rVV10, optB88-vdW and RPBE are single points on those structures. optB88-vdW is close kin to rev-vdW-DF2, so their agreement shows little, and RPBE has no dispersion, so it binds large fragments too weakly. A star marks what is adsorbed. Each fragment is alone in its cell on a clean face, where a film that grows is crowded and rough. Energies are electronic, with no zero-point energy unless they say so. The slab is Mo66, with its lowest 30 atoms held, in a cell of 1.11 nm² by 25 Å, with a dipole correction. Its k-mesh is 2×2 shifted for structures and 3×3 for energies, which are extrapolated from a Gaussian smearing of 0.2 eV. Each energy had a search for lower electronic states. rev-vdW-DF2's also tested for a magnet, and the other methods have spin only where it found one. Wavenumbers are with the slab held still, so by the reduced mass the stretch of a bond to one of its atoms is too low, by up to about half where that atom is much the lighter. Reactants and products are each at their lowest found, and apart, from runs that aren't among those timed here. For a metal complex that any cycle doses, a whole silane, H2, O2, O3 and N2O, that is only among the forms in which it lands from the gas. Atoms count as bonded within 1.22 times the sum of their covalent radii plus 0.1 Å, and hollows of different stacking aren't told apart.", "search": "The learned potential PET-MAD began 18 scans and 40 guesses with the bonds half made, and refined the lowest, which it also tried at 24 other places. Another learned potential climbed from 32 copies of the lowest tops. DFT tried 1 of the lowest paths, and a lower one may exist. Moves between sites and conformers are taken to be faster than the step. One calculator jumped between all these structures, which is the likely cause of any warning on its trajectory's energy.", "known_errors": ["Against 15 barriers of small molecules on Ru, Rh, Ir and NiAl, derived from measurements (three are those of functionals that match molecular beams, one of them RPBE), the mean absolute error was 0.41 eV (46% of the mean size) in rev-vdW-DF2, 0.50 (55%) in r²SCAN+rVV10, 0.35 (39%) in optB88-vdW and 0.16 (18%) in RPBE. On average rev-vdW-DF2 put the 7 from the gas 0.56 eV (77%) too low, the 5 splittings on the surface 0.29 eV (31%) too low and the 3 recombinations 0.28 eV (22%) too high. In rev-vdW-DF2, 29 differences between them of over 0.2 eV (0.87 on average) were 58% off, and 86% had the right sign. So rev-vdW-DF2 missed our pass mark (0.2 eV and 25%, with differences under 50% off and 85% right in sign). RPBE met it. Trends between faces are barely tested. No measured case had a halogen, a precursor or a large ligand, or was on Mo or a silicide.", "In all 26 whole reactions that were checked against tabulated enthalpies (of metal halides, carbonyls and RuO₄), all four methods put the way from the gaseous precursor to the film too far uphill, by a mean 1.6 to 1.9 eV a molecule (47% to 57% of the mean size). Their spread doesn't show this error, and how it's shared among the steps is unknown.", "A random 162 steps were searched again on PET-MAD alone, about three times as hard and from another seed. In rev-vdW-DF2 its top was over 0.1 eV lower (about 14% of a typical barrier) in 24, and that much higher in 11. Only 10 of the lower ones were converged saddles that lead to the products, and those were at most 0.5 eV lower.", "As a test of the program alone, VASP made r²SCAN+rVV10 single points on the same structures for 1099 steps of smaller fragments without spin. Its barriers differed from our DFT code's by a mean 0.004 eV (0.6% of their mean size), and by at most 0.03."], "outcome": "The top is a saddle that was converged on DFT's forces, with a negative curvature along its mode. DFT relaxations from its two sides gave the structures before and after it. Those could stop at 0.05 eV/Å, so either may be a shelf and no true minimum.", "top_above_the_reactants_eV": {"rev-vdW-DF2": 0.46, "r²SCAN+rVV10": 0.48, "optB88-vdW": 0.37, "RPBE": 0.26, "range": "0.22 eV, 56% of their mean size (0.11 eV without RPBE)"}, "reaction_energy_eV": {"rev-vdW-DF2": 0.18, "r²SCAN+rVV10": 0.17, "optB88-vdW": 0.15, "RPBE": 0.05, "range": "0.13 eV, 95% of their mean size (0.03 eV without RPBE)", "signs": "agree"}, "rates": {"about": "By transition-state theory, at kT/h over the highest in free energy of the top and the two sides, with no tunnelling, diffusion or count of equivalent paths. Where two fragments meet, a constant is per site, and is to be multiplied by both coverages. The adsorbate's atoms vibrate harmonically on a rigid slab, with imaginary modes and those under 50 cm⁻¹ raised to that, which understates the entropy of what is loosely bound.", "°C": [200, 300, 400], "forward": {"rev-vdW-DF2_zero_point_change_to_the_top_eV": 0.0, "rev-vdW-DF2_prefactor_over_the_top_at_300_°C_per_s": "1.3e+12", "log10_rate_constant_per_s": {"rev-vdW-DF2": [7.3, 8.1, 8.7], "r²SCAN+rVV10": [7.0, 7.9, 8.5], "optB88-vdW": [8.2, 8.9, 9.4], "RPBE": [9.4, 9.9, 10.2], "range": [2.4, 2.0, 1.7], "range_without_RPBE": [1.2, 1.0, 0.9]}}, "backward": {"rev-vdW-DF2_zero_point_change_to_the_top_eV": -0.01, "rev-vdW-DF2_prefactor_over_the_top_at_300_°C_per_s": "1.2e+12", "log10_rate_constant_per_s": {"rev-vdW-DF2": [9.2, 9.7, 10.1], "r²SCAN+rVV10": [8.9, 9.4, 9.8], "optB88-vdW": [9.9, 10.3, 10.5], "RPBE": [10.0, 10.4, 10.6], "range": [1.1, 1.0, 0.8], "range_without_RPBE": [1.0, 0.9, 0.7]}}}, "in_rev-vdW-DF2": {"apart": {"MoO2I2*": "Mo to 6 Mo; I to 1 Mo; I to 3 Mo; O to 3 Mo; O to 2 Mo", "Al*": "Al to 6 Mo", "AlI*": "Al to 6 Mo; I to 2 Mo", "MoO2I*": "Mo to 5 Mo; I to 3 Mo; O to 2 Mo; O to 3 Mo"}, "along_the_path": {"before": {"eV_against_the_top_on_the_structures_mesh": -0.17, "parting_Mo1–I2_Å": 3.37, "forming_I2–Al6_Å": 4.13, "bonded": "Mo to 4 Mo; I to 3 Mo; I to 1 Mo; O to 2 Mo; O to 3 Mo; Al to 6 Mo"}, "top": {"eV_against_the_top_on_the_structures_mesh": 0.0, "parting_Mo1–I2_Å": 4.52, "forming_I2–Al6_Å": 3.42, "bonded": "Mo to 5 Mo; I to 2 Mo; I to 1 Mo; O to 2 Mo; O to 3 Mo; Al to 6 Mo"}, "after": {"eV_against_the_top_on_the_structures_mesh": -0.06, "parting_Mo1–I2_Å": 5.3, "forming_I2–Al6_Å": 2.81, "bonded": "Mo to 5 Mo; I to 2 Mo; I to 1 Mo; O to 2 Mo; O to 3 Mo; Al to 6 Mo"}}, "at_the_top": {"bonds_to_the_slab_Å": {"Mo1–Mo(s)": [2.51, 2.54, 2.72, 3.06, 3.43], "I2–Mo(s)": [2.84, 2.87], "I3–Mo(s)": [2.84], "O4–Mo(s)": [1.99, 2.06], "O5–Mo(s)": [2.07, 2.14, 2.23], "Al6–Mo(s)": [2.6, 2.6, 2.79, 2.88, 3.04, 3.18]}, "own_bonds_Å": {"Mo1–I3": 2.78, "Mo1–O4": 2.19, "Mo1–O5": 2.04}, "bader_charge_e": -1.75, "bader_charges_e": {"Mo1": 0.77, "I2": -0.45, "I3": -0.43, "O4": -1.06, "O5": -1.12, "Al6": 0.54}, "work_function_eV": {"clean": 4.45, "with_it": 4.57}, "d_band_centre_of_the_bonded_atoms_when_clean_eV": -0.19, "largest_move_of_a_slab_atom_Å": 0.18, "wavenumbers_cm-1": "25i 23 58 68 101 116 118 136 170 197 225 235 267 275 354 410 490 525", "structure_Å": "Mo1 0.00 0.00 0.89; I2 3.00 2.95 2.53; I3 1.02 -2.00 2.52; O4 -2.13 -0.10 1.40; O5 -0.50 1.91 0.36; Al6 5.44 4.63 0.80; Mo(s) 0.40 -0.73 -1.51; Mo(s) -1.63 1.18 -1.42; Mo(s) 1.34 1.75 -0.71; Mo(s) 0.34 -3.32 0.10; Mo(s) -1.74 -1.60 0.04; Mo(s) 2.36 4.24 0.08; Mo(s) 4.32 2.17 0.10; Mo(s) -3.62 0.40 0.18; Mo(s) -0.62 3.69 -0.67; Mo(s) 4.30 4.92 -1.51; Mo(s) 6.35 3.01 -1.41; Mo(s) 7.36 5.49 -0.71; Mo(s) 5.28 7.26 -0.70"}}, "run_times": ["a search for a fragment's poses with the learned potential PET-MAD (71 atoms): 1,011 s on 16 vCPUs (AMD EPYC).", "a search for a step's saddles with the learned potential PET-MAD (72 atoms): 505 s on 16 vCPUs (Intel Xeon).", "rev-vdW-DF2 search for a saddle and its ends in our DFT code, with the learned potential PET-MAD choosing the steps (72 atoms): 401 s on 16 vCPUs (AMD EPYC).", "rev-vdW-DF2 relaxation of a slab in our DFT code (66 atoms): 29 s on 16 vCPUs (AMD EPYC).", "rev-vdW-DF2 single point on a slab in our DFT code, with a search for lower electronic states, 3 runs (66 to 72 atoms): 16 to 337 s each on 16 vCPUs (AMD EPYC).", "r²SCAN+rVV10 single point on a slab in our DFT code, with a search for lower electronic states, 2 runs (66 to 72 atoms): 117 to 172 s each on 16 vCPUs (AMD EPYC).", "optB88-vdW single point on a slab in our DFT code, with a search for lower electronic states, 2 runs (66 to 72 atoms): 36 to 76 s each on 16 vCPUs (AMD EPYC, Intel Xeon).", "RPBE single point on a slab in our DFT code, with a search for lower electronic states, 2 runs (66 to 72 atoms): 34 to 94 s each on 16 vCPUs (AMD EPYC, Intel Xeon).", "searches for saddles and their ends with a learned potential, and not DFT (72 atoms): 26 s on one shared H100.", "rev-vdW-DF2 force constants of an adsorbate by finite differences in our DFT code (72 atoms): 1,977 s on 16 vCPUs (Intel Xeon)."]}